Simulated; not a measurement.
{"formula": "LaSi10", "space_group": "P6_3/mmc", "property": "surface energy and work function", "of": {"face": "(1 0 -1 0)", "terminations": ["half a plane of Si, with 2 Si at 0.84 Å beneath it as cut", "half a plane of Si, with La at 0.40 Å beneath it as cut"]}, "method": {"name": "r²SCAN on a slab", "program": "dft"}, "notes": ["The cut leaves half of one plane on each side, and a face that ends in a whole plane can have very different values.", "The cut breaks 20.9 La–Si (3.16 to 3.43 Å) and 14.3 Si–Si (2.37 to 2.78 Å) bonds per nm², for the two new faces together.", "The slab's two sides differ, so its energy and stress are their means, and any pair of numbers is in the order of the terminations.", "The slab is bare and stoichiometric. A learned potential (PET-OMat) chose its cut and starting positions, from which r²SCAN relaxed it, with its middle held."], "caution": "Some of these results are doubtful; see the notes after them.", "values": {"mean_surface_energy_J_per_m2": null, "work_function_eV": null}, "structure": {"cell": {"a": 9.606, "c": 4.737}, "sites": [["La", "2c", "1/3", "2/3", 0.25], ["Si", "2b", 0, 0, 0.25], ["Si", "6h", 0.1427, 0.2854, 0.25], ["Si", "6h", 0.5234, 0.0468, 0.25], ["Si", "6h", 0.8159, 0.6318, 0.25]], "relaxed_in": "r²SCAN", "starting_structure": "a calculated one from the Open Quantum Materials Database", "slab": {"atoms": 88, "thickness_A": 16.6, "surface_cell": {"a": 9.47, "b": 9.61, "gamma": 90.0}}}, "ground_state": {"method": "r²SCAN", "program": "dft", "energy_above_hull_meV_per_atom": 281, "magnetic_order": "none"}, "notes_on_the_results": {"notes": ["More than 3.5 Å below the face, neighbouring atoms move 0.5 Å against each other as the slab relaxes, so it may no longer be a piece of this crystal. So its figures are unreliable, and none is given as a value."], "on_the_method": {"known_error": "None applies, since it gives no value."}}, "run_times": {"this_property": ["The learned potential PET-OMat, first guess at the structure, which DFT may not use (22 atoms): 9 s on 4 vCPUs (AMD EPYC).", "The learned potential PET-OMat, screening and relaxations of candidate slabs, 3 runs (at most 112 atoms): from 94 s (1 face) to 5.0 min (10 faces) on 16 vCPUs, summing to 9.2 min.", "r²SCAN relaxation in a fixed cell, 4 runs (cell with vacuum): from 22 s (66 atoms, 16 k-points, 4 steps) to 1.7 min (88 atoms, 16 k-points, 7 steps) on 16 vCPUs (AMD EPYC), summing to 4.0 min.", "r²SCAN single point, 8 runs: from 10 s (22 atoms, 504 k-points) to 72 s (88 atoms, 36 k-points, cell with vacuum) on 16 vCPUs (AMD EPYC), summing to 5.0 min.", "Together these used 4.9 vCPU-hours.", "These runs were for 4 cuts of its faces together."]}}